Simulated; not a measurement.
{"formula": "Sc3IrCu2Al3", "space_group": "P-62m", "property": "electric field gradients and quadrupole couplings", "method": {"name": "r²SCAN", "program": "dft", "known_error": "These runs use's own PAW data, which differ from the ground state's."}, "notes": ["The gradients are for atoms at rest. Vzz is the tensor's principal value of largest size. A coupling is the size of eQVzz/h, for the isotope's tabulated quadrupole moment Q (Stone, IAEA, INDC(NDS)-0833, 2021).", "Spin–orbit coupling is left out, which can move the gradients at and beside Ir. In our tests it moved some heavy elements' by next to nothing, and Bi's in Bi₂Se₃ by over half."], "caution": "Some of these results are doubtful; see the notes after them.", "structure": {"cell": {"a": 6.567, "c": 4.091}, "sites": [["Sc", "3f", 0.4161, 0, 0], ["Ir", "1a", 0, 0, 0], ["Cu", "2d", "1/3", "2/3", 0.5], ["Al", "3g", 0.7579, 0, 0.5]], "relaxed_in": "r²SCAN", "starting_structure": "a calculated one from the Open Quantum Materials Database"}, "values": {"sites": {"Sc": {"Vzz_1e21_V_per_m2": 1.78, "asymmetry": 0.03, "isotope": "45Sc", "quadrupole_coupling_size_MHz": 9.46, "highest_NQR_line_MHz": 2.03}, "Ir": {"Vzz_1e21_V_per_m2": -17.8, "asymmetry": 0.0, "Vzz_axis": "along c", "isotope": "191Ir", "quadrupole_coupling_size_MHz": 351, "highest_NQR_line_MHz": 175}, "Cu": {"Vzz_1e21_V_per_m2": -1.01, "asymmetry": 0.0, "isotope": "63Cu", "quadrupole_coupling_size_MHz": 5.36, "highest_NQR_line_MHz": 2.68}, "Al": {"Vzz_1e21_V_per_m2": 2.05, "asymmetry": 0.9, "isotope": "27Al", "quadrupole_coupling_size_MHz": 7.26, "highest_NQR_line_MHz": 1.95}}}, "ground_state": {"method": "r²SCAN", "program": "dft", "energy_above_hull_meV_per_atom": 56, "magnetic_order": "none"}, "notes_on_the_results": {"notes": ["By Löwdin's projections in the DFT code, Ir's d orbitals hold 8.16 electrons, and dxy + dx²−y² − (dxz + dyz)/2 − dz² is +0.05, with z along the axis of Vzz. These counts move charge from anions to cations, so they compare only between sites with like neighbours, and to about 0.03 electron. A positive imbalance makes Vzz more positive, but uneven p orbitals, which aren't counted, often outweigh it.", "The gradient at Ir is less sure than the known error says.", "At Sc, Cu and Al, a coarser mesh of k-points may change the gradient by up to a quarter, or by 0.04 × 10²¹ V/m² where it is small.", "Where the asymmetry is near 1, Vzz's sign and axis say little."]}, "run_times": {"this_property": ["r²SCAN single point with electric field gradients (9 atoms, 3,380 k-points): 65 s on 4 vCPUs (Intel Xeon).", "r²SCAN single point with electric field gradients on a coarser k-mesh as a check (9 atoms, 1,600 k-points): 58 s on 4 vCPUs (Intel Xeon).", "r²SCAN single point (9 atoms, 768 k-points): 26 s on 4 vCPUs (AMD EPYC).", "Together these used 9.9 vCPU-minutes."]}}